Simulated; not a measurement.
{"formula": "Cs3Bi2Br9", "space_group": "P-3m1", "property": "relaxed structure and ground state", "method": {"name": "optB88-vdW", "program": "VASP 6.6.1", "in_general": "The crystal is relaxed with density functional theory in VASP, a plane-wave PAW code, using optB88-vdW, a nonlocal van der Waals functional, with spin. DFT starts from a learned potential's guess (PET-MAD or PET-OMat) where that lies near the starting structure, and from the starting structure too where the guess goes far. A few collinear magnetic orders are tried wherever a moment survives, and the relaxation keeps the starting symmetry unless such an order lowers it. All this is at 0 K, for perfectly ordered crystals, without zero-point energy, spin–orbit coupling or a Hubbard U. VASP gives the energies, forces and stresses, and our own optimiser moves the atoms and the cell, with the stress corrected for the finite cutoff.", "caveats": ["Spin–orbit coupling, which is left out, may narrow this gap. In our tests on 266 insulators with bismuth, pooled over methods from PBE and r²SCAN to hybrids and G₀W₀, it took 0.45 eV off the gap in the median, and up to 1.7."]}, "values": {"volume_Å3_per_atom": 38.38, "density_g_per_cm3": 4.75, "formation_energy_eV_per_atom": -1.316, "band_gap_eV": 2.39, "least_direct_gap_eV": 2.42, "magnetic_order": "none"}, "structure": {"cell": {"a": 7.935, "c": 9.855}, "sites": [["Cs", "1a", 0, 0, 0], ["Cs", "2d", "1/3", "2/3", 0.335], ["Bi", "2d", "1/3", "2/3", 0.8056], ["Br", "3e", 0.5, 0, 0], ["Br", "6i", 0.1625, 0.8375, 0.6584]], "relaxed_in": "optB88-vdW", "starting_structure": "a measured one from the Crystallography Open Database", "before_relaxation": {"space_group": "P-3m1", "cell": {"a": 7.972, "c": 9.867}, "sites": [["Cs", "1a", 0, 0, 0], ["Cs", "2d", "1/3", "2/3", 0.3331], ["Bi", "2d", "1/3", "2/3", 0.8082], ["Br", "3e", 0.5, 0, 0], ["Br", "6i", 0.1676, 0.8324, 0.6606]]}}, "measured": ["Measured at an unlisted temperature: a = 7.972 Å and c = 9.867 Å (Lazarini, Acta Crystallographica B 33, 2961, 1977; COD 2106376). The relaxed volume is 1.1% smaller. In the measured cell, the relaxed fractional coordinates put every atom within 0.08 Å of its measured place."], "notes_on_the_results": {"notes": ["Relaxed Cs₃Bi₂Br₉: space group P-3m1, 14 atoms in the primitive cell, 38.38 Å³ per atom, 4.75 g/cm³", "Neighbours: Cs1 has 12 Br (6 at 3.97 and 6 at 4.04 Å) [CsBr₁₂ cuboctahedron]. Cs2 has 12 Br (3 at 3.96, 6 at 3.97 and 3 at 4.02 Å) [CsBr₁₂ cuboctahedron]. Bi has 6 Br (3 at 2.76 and 3 at 2.99 Å) [BiBr₆ octahedron, angles 83 to 95°]. Br1 has 2 Bi at 2.99 Å (180° apart) and 4 Cs (2 at 3.97 and 2 at 4.02 Å). Br2 has 1 Bi at 2.76 Å and 4 Cs (1 at 3.96, 2 at 3.97 and 1 at 4.04 Å).", "Formation energy: −1.316 eV per atom, from bcc Cs (space group Im-3m), rhombohedral Bi (space group R-3m) and solid Br₂ (space group Cmce).", "Magnetism: no moments survive from a start with parallel spins.", "Band gap (optB88-vdW): 2.39 eV, indirect, from a point near k = (0.11, 0.11, 0) to Γ. At their nearest, the two edges' k-points lie 0.18 Å⁻¹ apart. The least direct gap is 2.42 eV, at Γ. Spin–orbit coupling, which is left out, may narrow this gap. In our tests on 266 insulators with bismuth, pooled over methods from PBE and r²SCAN to hybrids and G₀W₀, it took 0.45 eV off the gap in the median, and up to 1.7. Here k is in the reciprocal axes of the conventional cell."]}, "run_times": {"this_calculation": ["VASP, optB88-vdW single point (14 atoms, 18 k-points, spin-polarised, light settings): 1.9 min on 16 vCPUs (AMD EPYC).", "The learned potential PET-OMat, finite-difference Hessian to precondition DFT's relaxation, 2 runs (14 atoms): 7 to 10 s each on 4 vCPUs.", "VASP, optB88-vdW relaxation, 2 runs (14 atoms): 5.2 min (36 k-points, 3 steps) and 69 min (18 k-points, 5 steps) on 16 vCPUs (AMD EPYC).", "VASP, optB88-vdW single point with band energies (14 atoms, 18 k-points, bands at 60 k-points): 5.0 min on 16 vCPUs (AMD EPYC).", "Together these used 22 vCPU-hours."]}}